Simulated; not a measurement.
{"material": "amorphous SiO₂ on GaSb", "family": "amorphous insulators on silicon, germanium and other cubic channels", "design": {"channel": "GaSb", "host": "Si", "guest": null, "share": 0.4, "nitrogen": 0}, "what": "one periodic stack of amorphous SiO₂ and GaSb(001), with two interfaces", "formula": "Ga48O128Sb40Si58", "method": "A stack is periodic, with two abrupt interfaces on GaSb(001), and has no native oxide, interlayer, hydrogen or fixed charge. Both of the channel's faces end in Ga. The insulator has just enough extra anions to take the electrons of the faces' cut bonds. The insulator was melted and quenched between the faces by the learned potential PET-MAD, with every mass set to 25 u, under restraints that keep the channel whole, its back bonds free of anions, the anions apart and the film unpolarised. Then r²SCAN relaxed it for up to about eight steps at one k-point, with the channel's inner planes held, and lined up the two sides by the potentials at their atoms. The insulator's edges are medians over 6 cells of the glass alone, which PET-MAD quenched and r²SCAN relaxed. They are from PBE0 with 1/ε∞ of exact exchange, in one snapshot of PET-MAD's zero-point and 300 K vibrations. The channel's edges are HSE06's at r²SCAN's lattice, with the valence edge raised as spin–orbit coupling raises r²SCAN's. The code is our DFT code, but for the channel's lattice and spin–orbit shift and the glass's ε∞, which are VASP's.", "check_against_measurements": {"summary": "This method failed its check, against internal photoemission from one group on 12 channels and photoemission from seven groups on silicon. Between channels, a change in the insulator's conduction edge over the channel's valence edge was 0.68 eV off (root mean square), where 0.5 was allowed and predicting no change gives 0.70. A change of insulator was 0.69 eV off for electrons, against 0.64, and 0.87 for holes, against 0.92. Without silica, both were about twice as far off as predicting no change. Against internal photoemission, the conduction edges of insulators other than silica lay 0.5 eV too low on silicon, on average, and 0.5 eV too high on germanium. Barriers for holes were 0.7 eV too high on average, and Al₂O₃'s and HfO₂'s on silicon 0.9 to 2.3 eV too high. Nine of the alloy channels weren't compared, SiGe among them. The channel's gap, which the barrier for electrons subtracts, is unchecked, as are the density, the permittivity and the bonds.", "properties": {}}, "caveats": ["The potential feels no long-range field, and it sets where the ions near the interface end up, and so the interface's dipole. Melting eight pairs again in r²SCAN moved their mean barriers by up to 0.7 eV, and the standard errors leave that out.", "A stack has a gap if r²SCAN gives it over 0.3 eV at its one k-point. The others are averaged in, and the mean is unsound if they are the majority.", "By our own rule, a cell is partly crystallised if its cations' strongest Bragg peak is over half a perfect crystal's. Glassy ones have 0.15 to 0.4 of it, and some lie between.", "The hybrid's gaps of these glasses can miss those of real films by about 2 eV either way. Silica's is 9.9 eV against a measured 8.9 (Afanas'ev and Stesmans, 2000)."], "this_stack": {"electron_barrier_ev": 3.656, "hole_barrier_ev": 5.657, "r2scan_gap_at_one_k_point_ev": 0.154}, "mean_of_all_stacks": {"electron_barrier_ev": 3.884, "hole_barrier_ev": 5.429, "percent_with_a_gap": 70.0}, "partly_crystallised": false, "strongest_bragg_peak_of_the_cations": 0.132, "mean_atom_of_the_channel_faces": {"bonds_to_insulator_anions": 1.75, "bonds_to_insulator_cations": 0.0, "bonds_along_the_face": 0.125, "share_with_under_four_bonds": 0.25}, "largest_force_left_ev_angstrom": 0.051, "quench_ps": 13.8, "structure_from_learned_potential": {"lattice_angstrom": [[12.272, 0.0, 0.0], [0.0, 12.272, 0.0], [0.0, 0.0, 33.938]], "sites_fractional": [["Ga", 0.0643, 0.0451, 0.4464], ["Ga", 0.2095, 0.1856, 0.4477], ["Ga", 0.0338, 0.543, 0.4564], ["Ga", 0.2262, 0.7525, 0.4602], ["Ga", 0.4945, 0.9991, 0.443], ["Ga", 0.751, 0.2616, 0.4455], ["Ga", 0.4857, 0.5223, 0.4423], ["Ga", 0.7697, 0.7557, 0.4546], ["Sb", 0.1298, 0.3763, 0.4134], ["Sb", 0.3745, 0.1294, 0.3997], ["Sb", 0.1316, 0.8771, 0.4036], ["Sb", 0.3629, 0.6524, 0.4038], ["Sb", 0.6188, 0.3852, 0.4038], ["Sb", 0.8852, 0.1286, 0.4079], ["Sb", 0.6388, 0.8757, 0.4066], ["Sb", 0.8795, 0.6231, 0.407], ["Ga", 0.0057, 0.2595, 0.3641], ["Ga", 0.2531, 0.9974, 0.3587], ["Ga", 0.0001, 0.7512, 0.3623], ["Ga", 0.25, 0.4995, 0.3646], ["Ga", 0.5029, 0.2552, 0.3591], ["Ga", 0.7574, 0.0058, 0.3625], ["Ga", 0.5064, 0.7563, 0.3612], ["Ga", 0.7532, 0.5044, 0.3615], ["Sb", 0.125, 0.125, 0.3164], ["Sb", 0.375, 0.375, 0.3164], ["Sb", 0.125, 0.625, 0.3164], ["Sb", 0.375, 0.875, 0.3164], ["Sb", 0.625, 0.125, 0.3164], ["Sb", 0.875, 0.375, 0.3164], ["Sb", 0.625, 0.625, 0.3164], ["Sb", 0.875, 0.875, 0.3164], ["Ga", 0.0, 0.0, 0.2712], ["Ga", 0.25, 0.25, 0.2712], ["Ga", 0.0, 0.5, 0.2712], ["Ga", 0.25, 0.75, 0.2712], ["Ga", 0.5, 0.0, 0.2712], ["Ga", 0.75, 0.25, 0.2712], ["Ga", 0.5, 0.5, 0.2712], ["Ga", 0.75, 0.75, 0.2712], ["Sb", 0.125, 0.375, 0.226], ["Sb", 0.375, 0.125, 0.226], ["Sb", 0.125, 0.875, 0.226], ["Sb", 0.375, 0.625, 0.226], ["Sb", 0.625, 0.375, 0.226], ["Sb", 0.875, 0.125, 0.226], ["Sb", 0.625, 0.875, 0.226], ["Sb", 0.875, 0.625, 0.226], ["Ga", 0.0, 0.25, 0.1808], ["Ga", 0.25, 0.0, 0.1808], ["Ga", 0.0, 0.75, 0.1808], ["Ga", 0.25, 0.5, 0.1808], ["Ga", 0.5, 0.25, 0.1808], ["Ga", 0.75, 0.0, 0.1808], ["Ga", 0.5, 0.75, 0.1808], ["Ga", 0.75, 0.5, 0.1808], ["Sb", 0.125, 0.125, 0.1356], ["Sb", 0.375, 0.375, 0.1356], ["Sb", 0.125, 0.625, 0.1356], ["Sb", 0.375, 0.875, 0.1356], ["Sb", 0.625, 0.125, 0.1356], ["Sb", 0.875, 0.375, 0.1356], ["Sb", 0.625, 0.625, 0.1356], ["Sb", 0.875, 0.875, 0.1356], ["Ga", 0.9957, 0.9995, 0.0885], ["Ga", 0.2483, 0.2564, 0.0892], ["Ga", 0.997, 0.5012, 0.0903], ["Ga", 0.2503, 0.7502, 0.0892], ["Ga", 0.4951, 0.0046, 0.093], ["Ga", 0.7509, 0.2481, 0.0864], ["Ga", 0.5127, 0.4897, 0.0866], ["Ga", 0.7611, 0.7376, 0.0913], ["Sb", 0.1188, 0.3825, 0.0434], ["Sb", 0.3672, 0.1187, 0.0492], ["Sb", 0.1321, 0.8842, 0.0437], ["Sb", 0.3688, 0.6151, 0.0447], ["Sb", 0.6336, 0.3632, 0.037], ["Sb", 0.8762, 0.1184, 0.0374], ["Sb", 0.6275, 0.8704, 0.0549], ["Sb", 0.8745, 0.6131, 0.0404], ["Ga", 0.0434, 0.2254, 0.9945], ["Ga", 0.2328, 0.0206, 0.9896], ["Ga", 0.0174, 0.7392, 0.0042], ["Ga", 0.2429, 0.5068, 0.9924], ["Ga", 0.5047, 0.1947, 0.9937], ["Ga", 0.7114, 0.9921, 0.9995], ["Ga", 0.5183, 0.7346, 0.0115], ["Ga", 0.8052, 0.4509, 0.9872], ["O", 0.0284, 0.6206, 0.6505], ["Si", 0.4752, 0.5927, 0.6672], ["O", 0.2804, 0.8466, 0.8008], ["Si", 0.3312, 0.2816, 0.8782], ["O", 0.9031, 0.3355, 0.5387], ["O", 0.6201, 0.1351, 0.693], ["O", 0.3445, 0.4848, 0.5602], ["Si", 0.3471, 0.1427, 0.7315], ["O", 0.6207, 0.6444, 0.9914], ["O", 0.0555, 0.9556, 0.4885], ["Si", 0.8472, 0.6089, 0.811], ["Si", 0.5503, 0.2488, 0.6976], ["O", 0.358, 0.9459, 0.9746], ["Si", 0.0544, 0.6672, 0.8499], ["Si", 0.5405, 0.3682, 0.7776], ["O", 0.5011, 0.7153, 0.6543], ["O", 0.7501, 0.5678, 0.8387], ["O", 0.9501, 0.3053, 0.88], ["Si", 0.39, 0.0438, 0.8803], ["O", 0.6845, 0.0322, 0.5213], ["O", 0.8839, 0.8353, 0.4718], ["O", 0.2996, 0.2153, 0.7671], ["O", 0.9482, 0.7429, 0.5958], ["Si", 0.8351, 0.2457, 0.5628], ["O", 0.9853, 0.7706, 0.8657], ["O", 0.9835, 0.1878, 0.7359], ["O", 0.8695, 0.9467, 0.8798], ["O", 0.2569, 0.0919, 0.7027], ["Si", 0.6477, 0.4327, 0.652], ["O", 0.7125, 0.2331, 0.544], ["O", 0.3087, 0.2071, 0.558], ["O", 0.6151, 0.4717, 0.7882], ["Si", 0.4921, 0.9401, 0.7491], ["O", 0.2358, 0.7062, 0.7425], ["O", 0.6632, 0.4642, 0.6064], ["O", 0.8539, 0.7684, 0.6666], ["Si", 0.4566, 0.9885, 0.5991], ["O", 0.6592, 0.8295, 0.6826], ["Si", 0.8505, 0.8541, 0.7853], ["Si", 0.3329, 0.4583, 0.6071], ["Si", 0.9696, 0.8689, 0.5053], ["O", 0.9625, 0.588, 0.8318], ["Si", 0.152, 0.6058, 0.6309], ["Si", 0.0384, 0.2382, 0.696], ["O", 0.7897, 0.9859, 0.6833], ["Si", 0.1384, 0.4194, 0.7332], ["O", 0.614, 0.9949, 0.7502], ["O", 0.2364, 0.2618, 0.9104], ["Si", 0.426, 0.6565, 0.8417], ["O", 0.6463, 0.6872, 0.917], ["O", 0.9462, 0.3871, 0.8103], ["O", 0.3929, 0.1932, 0.9572], ["O", 0.0817, 0.9565, 0.8735], ["Si", 0.6131, 0.7352, 0.5311], ["Si", 0.3819, 0.2147, 0.5184], ["Si", 0.6858, 0.1989, 0.9242], ["O", 0.8317, 0.3239, 0.7524], ["O", 0.0667, 0.1293, 0.6721], ["O", 0.6689, 0.7063, 0.4892], ["O", 0.7699, 0.4057, 0.6679], ["Si", 0.0616, 0.7508, 0.5697], ["O", 0.4871, 0.7704, 0.5259], ["O", 0.5756, 0.0138, 0.5827], ["O", 0.1316, 0.6963, 0.8123], ["O", 0.1915, 0.1781, 0.9819], ["O", 0.4009, 0.5725, 0.8766], ["O", 0.5637, 0.0321, 0.9834], ["O", 0.442, 0.5414, 0.4917], ["Si", 0.8446, 0.3043, 0.6544], ["Si", 0.7634, 0.9559, 0.9064], ["O", 0.8374, 0.8501, 0.7374], ["Si", 0.1464, 0.6843, 0.9282], ["O", 0.3716, 0.3334, 0.6142], ["Si", 0.1915, 0.1003, 0.6619], ["O", 0.6219, 0.2272, 0.9629], ["O", 0.0315, 0.7596, 0.5234], ["O", 0.7465, 0.8819, 0.9493], ["O", 0.5837, 0.4635, 0.8667], ["O", 0.9689, 0.3208, 0.6682], ["O", 0.5517, 0.4288, 0.5438], ["O", 0.118, 0.6174, 0.8871], ["O", 0.4812, 0.0105, 0.9125], ["Si", 0.3013, 0.3327, 0.7894], ["O", 0.7584, 0.3071, 0.8385], ["O", 0.1458, 0.3071, 0.7078], ["Si", 0.6807, 0.9625, 0.5624], ["O", 0.505, 0.1689, 0.5265], ["Si", 0.4789, 0.4795, 0.8959], ["Si", 0.8908, 0.296, 0.8383], ["Si", 0.2646, 0.6265, 0.7059], ["O", 0.5757, 0.322, 0.6591], ["O", 0.5512, 0.2836, 0.8138], ["O", 0.1949, 0.9857, 0.639], ["O", 0.9524, 0.5162, 0.4999], ["O", 0.4159, 0.3672, 0.8967], ["O", 0.4184, 0.7825, 0.8558], ["O", 0.2874, 0.3245, 0.8361], ["O", 0.0359, 0.7103, 0.9531], ["Si", 0.2784, 0.2573, 0.9566], ["O", 0.7569, 0.9354, 0.801], ["O", 0.1961, 0.8004, 0.9118], ["O", 0.549, 0.6411, 0.8257], ["O", 0.6167, 0.6298, 0.5597], ["O", 0.6769, 0.8347, 0.5528], ["O", 0.9032, 0.1843, 0.8095], ["O", 0.2748, 0.9968, 0.8935], ["Si", 0.1696, 0.9312, 0.9094], ["O", 0.9044, 0.1351, 0.5584], ["O", 0.4246, 0.2146, 0.7023], ["O", 0.7367, 0.5119, 0.9456], ["Si", 0.9754, 0.8982, 0.8564], ["O", 0.4867, 0.8592, 0.7861], ["O", 0.2896, 0.8185, 0.5019], ["O", 0.9886, 0.2035, 0.9455], ["Si", 0.6483, 0.2337, 0.8396], ["O", 0.8146, 0.3769, 0.4694], ["O", 0.1983, 0.4035, 0.7747], ["Si", 0.5304, 0.834, 0.6705], ["O", 0.3923, 0.3411, 0.5043], ["O", 0.4183, 0.9909, 0.8379], ["O", 0.1409, 0.6548, 0.586], ["O", 0.0102, 0.4443, 0.7388], ["O", 0.7781, 0.9917, 0.593], ["O", 0.8269, 0.734, 0.8003], ["O", 0.5208, 0.5203, 0.9383], ["O", 0.8268, 0.2818, 0.6084], ["O", 0.9575, 0.9045, 0.8078], ["O", 0.1943, 0.5158, 0.7092], ["Si", 0.3999, 0.8689, 0.5206], ["O", 0.2269, 0.1946, 0.6317], ["O", 0.7574, 0.4876, 0.5346], ["O", 0.9102, 0.9264, 0.5421], ["O", 0.1517, 0.6272, 0.4616], ["O", 0.9255, 0.3997, 0.959], ["Si", 0.857, 0.4313, 0.5101], ["Si", 0.7453, 0.1007, 0.6979], ["Si", 0.4754, 0.9633, 0.9569], ["Si", 0.6344, 0.1553, 0.5167], ["O", 0.4195, 0.5333, 0.6301], ["Si", 0.9162, 0.2999, 0.9275], ["O", 0.586, 0.3144, 0.737], ["O", 0.4104, 0.106, 0.6138], ["O", 0.3937, 0.5961, 0.7048], ["O", 0.5315, 0.8376, 0.9534], ["Si", 0.7851, 0.8548, 0.6931], ["O", 0.6612, 0.8871, 0.8871], ["O", 0.0504, 0.8354, 0.6544], ["O", 0.7873, 0.2792, 0.9225], ["O", 0.2905, 0.3794, 0.9722], ["O", 0.3859, 0.9303, 0.564], ["O", 0.589, 0.5298, 0.6762], ["O", 0.4118, 0.395, 0.7749], ["O", 0.8425, 0.5402, 0.7699], ["Si", 0.9001, 0.0141, 0.5768], ["O", 0.3937, 0.1698, 0.8696], ["Si", 0.2446, 0.7219, 0.7901], ["O", 0.4821, 0.9143, 0.6374], ["Si", 0.0907, 0.9233, 0.6217], ["Si", 0.3328, 0.21, 0.6046], ["O", 0.4692, 0.8694, 0.7104], ["O", 0.1337, 0.9777, 0.9514], ["O", 0.1245, 0.8633, 0.5812], ["O", 0.7393, 0.0758, 0.9219], ["O", 0.6149, 0.2106, 0.8841], ["Si", 0.6499, 0.5028, 0.5612], ["O", 0.2097, 0.4875, 0.6224], ["O", 0.3397, 0.6404, 0.8058], ["O", 0.669, 0.118, 0.8169], ["Si", 0.9654, 0.7377, 0.6437], ["Si", 0.4314, 0.4518, 0.5263], ["O", 0.6449, 0.181, 0.47], ["Si", 0.9072, 0.4273, 0.7672], ["O", 0.8153, 0.1929, 0.6778], ["O", 0.9904, 0.0038, 0.6107], ["Si", 0.6983, 0.0375, 0.7826], ["Si", 0.8799, 0.2043, 0.7633], ["O", 0.2268, 0.6103, 0.9541], ["O", 0.3135, 0.1547, 0.4847], ["O", 0.2317, 0.6715, 0.6619], ["Si", 0.6261, 0.5356, 0.8301], ["O", 0.4529, 0.9563, 0.49], ["Si", 0.6321, 0.5861, 0.9493], ["Si", 0.6401, 0.8135, 0.9267], ["O", 0.4107, 0.0419, 0.7512], ["O", 0.7807, 0.1114, 0.749], ["Si", 0.3982, 0.8717, 0.8214]]}, "structure_after_r2scan": {"lattice_angstrom": [[12.272, 0.0, 0.0], [0.0, 12.272, 0.0], [0.0, 0.0, 33.938]], "sites_fractional": [["Ga", 0.0609, 0.0484, 0.4496], ["Ga", 0.2118, 0.1834, 0.4494], ["Ga", 0.0306, 0.5411, 0.4599], ["Ga", 0.2241, 0.7488, 0.4643], ["Ga", 0.4873, 0.9925, 0.4457], ["Ga", 0.749, 0.2717, 0.4481], ["Ga", 0.4853, 0.5218, 0.4449], ["Ga", 0.7655, 0.7586, 0.4569], ["Sb", 0.1305, 0.3764, 0.415], ["Sb", 0.3735, 0.1243, 0.4007], ["Sb", 0.128, 0.8749, 0.4068], ["Sb", 0.3628, 0.6526, 0.406], ["Sb", 0.6154, 0.3867, 0.4044], ["Sb", 0.8834, 0.1335, 0.4104], ["Sb", 0.637, 0.8777, 0.4083], ["Sb", 0.8775, 0.6239, 0.4095], ["Ga", 0.0058, 0.2591, 0.3649], ["Ga", 0.2485, 0.9936, 0.3598], ["Ga", 0.9987, 0.7496, 0.3638], ["Ga", 0.2489, 0.5, 0.3656], ["Ga", 0.5008, 0.2529, 0.3603], ["Ga", 0.7582, 0.0088, 0.3641], ["Ga", 0.5061, 0.7571, 0.3622], ["Ga", 0.7534, 0.5049, 0.3622], ["Sb", 0.125, 0.125, 0.3164], ["Sb", 0.375, 0.375, 0.3164], ["Sb", 0.125, 0.625, 0.3164], ["Sb", 0.375, 0.875, 0.3164], ["Sb", 0.625, 0.125, 0.3164], ["Sb", 0.875, 0.375, 0.3164], ["Sb", 0.625, 0.625, 0.3164], ["Sb", 0.875, 0.875, 0.3164], ["Ga", 0.0, 0.0, 0.2712], ["Ga", 0.25, 0.25, 0.2712], ["Ga", 0.0, 0.5, 0.2712], ["Ga", 0.25, 0.75, 0.2712], ["Ga", 0.5, 0.0, 0.2712], ["Ga", 0.75, 0.25, 0.2712], ["Ga", 0.5, 0.5, 0.2712], ["Ga", 0.75, 0.75, 0.2712], ["Sb", 0.125, 0.375, 0.226], ["Sb", 0.375, 0.125, 0.226], ["Sb", 0.125, 0.875, 0.226], ["Sb", 0.375, 0.625, 0.226], ["Sb", 0.625, 0.375, 0.226], ["Sb", 0.875, 0.125, 0.226], ["Sb", 0.625, 0.875, 0.226], ["Sb", 0.875, 0.625, 0.226], ["Ga", 0.0, 0.25, 0.1808], ["Ga", 0.25, 0.0, 0.1808], ["Ga", 0.0, 0.75, 0.1808], ["Ga", 0.25, 0.5, 0.1808], ["Ga", 0.5, 0.25, 0.1808], ["Ga", 0.75, 0.0, 0.1808], ["Ga", 0.5, 0.75, 0.1808], ["Ga", 0.75, 0.5, 0.1808], ["Sb", 0.125, 0.125, 0.1356], ["Sb", 0.375, 0.375, 0.1356], ["Sb", 0.125, 0.625, 0.1356], ["Sb", 0.375, 0.875, 0.1356], ["Sb", 0.625, 0.125, 0.1356], ["Sb", 0.875, 0.375, 0.1356], ["Sb", 0.625, 0.625, 0.1356], ["Sb", 0.875, 0.875, 0.1356], ["Ga", 0.9942, 0.999, 0.0891], ["Ga", 0.2443, 0.2601, 0.09], ["Ga", 0.9943, 0.5033, 0.0905], ["Ga", 0.2502, 0.7489, 0.0905], ["Ga", 0.4941, 0.0054, 0.0938], ["Ga", 0.7486, 0.2502, 0.0869], ["Ga", 0.5107, 0.4913, 0.0874], ["Ga", 0.7589, 0.7392, 0.0917], ["Sb", 0.111, 0.3794, 0.0437], ["Sb", 0.3619, 0.1184, 0.0506], ["Sb", 0.1296, 0.8803, 0.046], ["Sb", 0.3626, 0.6109, 0.0455], ["Sb", 0.6263, 0.3616, 0.0373], ["Sb", 0.8703, 0.1153, 0.0379], ["Sb", 0.6211, 0.8677, 0.0551], ["Sb", 0.8667, 0.6115, 0.0409], ["Ga", 0.0338, 0.2185, 0.9962], ["Ga", 0.2284, 0.0152, 0.9939], ["Ga", 0.0114, 0.7375, 0.0077], ["Ga", 0.2369, 0.4993, 0.9942], ["Ga", 0.4948, 0.1894, 0.995], ["Ga", 0.7041, 0.9895, 0.0003], ["Ga", 0.5112, 0.73, 0.0133], ["Ga", 0.7949, 0.4499, 0.9897], ["O", 0.0261, 0.6117, 0.6512], ["Si", 0.4704, 0.5888, 0.6732], ["O", 0.259, 0.8408, 0.8017], ["Si", 0.3222, 0.2802, 0.8807], ["O", 0.904, 0.326, 0.5384], ["O", 0.6156, 0.1265, 0.6949], ["O", 0.3554, 0.4832, 0.5647], ["Si", 0.338, 0.1397, 0.7334], ["O", 0.6129, 0.6409, 0.9924], ["O", 0.0488, 0.9638, 0.4929], ["Si", 0.8336, 0.612, 0.814], ["Si", 0.5453, 0.2398, 0.6998], ["O", 0.3532, 0.9386, 0.9781], ["Si", 0.0377, 0.6655, 0.8535], ["Si", 0.533, 0.3617, 0.7792], ["O", 0.5061, 0.7081, 0.6593], ["O", 0.7285, 0.5778, 0.8387], ["O", 0.9399, 0.3071, 0.8823], ["Si", 0.375, 0.0403, 0.8834], ["O", 0.6844, 0.0301, 0.5242], ["O", 0.8791, 0.838, 0.475], ["O", 0.294, 0.2127, 0.7696], ["O", 0.9488, 0.7404, 0.5977], ["Si", 0.8359, 0.2439, 0.5657], ["O", 0.9736, 0.7713, 0.8702], ["O", 0.975, 0.1855, 0.7378], ["O", 0.862, 0.9506, 0.8819], ["O", 0.2445, 0.0935, 0.7054], ["Si", 0.6395, 0.4305, 0.6571], ["O", 0.712, 0.2273, 0.5495], ["O", 0.3135, 0.201, 0.561], ["O", 0.6075, 0.4661, 0.7887], ["Si", 0.4826, 0.9376, 0.7515], ["O", 0.2138, 0.7011, 0.7435], ["O", 0.6507, 0.4702, 0.6125], ["O", 0.8547, 0.7629, 0.669], ["Si", 0.4558, 0.9842, 0.6021], ["O", 0.6611, 0.8274, 0.6872], ["Si", 0.8514, 0.856, 0.7871], ["Si", 0.3342, 0.4528, 0.6105], ["Si", 0.9654, 0.8724, 0.508], ["O", 0.9407, 0.5863, 0.8395], ["Si", 0.1496, 0.5997, 0.631], ["Si", 0.031, 0.2372, 0.6981], ["O", 0.7921, 0.9834, 0.6863], ["Si", 0.1324, 0.4181, 0.7356], ["O", 0.6029, 0.994, 0.7548], ["O", 0.2271, 0.2639, 0.9133], ["Si", 0.4031, 0.6506, 0.8419], ["O", 0.6411, 0.6842, 0.9179], ["O", 0.938, 0.3899, 0.8129], ["O", 0.3818, 0.1818, 0.9587], ["O", 0.0735, 0.9541, 0.8788], ["Si", 0.6121, 0.7342, 0.5345], ["Si", 0.384, 0.2119, 0.5207], ["Si", 0.6765, 0.1961, 0.9263], ["O", 0.8263, 0.3268, 0.7544], ["O", 0.0585, 0.1308, 0.6731], ["O", 0.6701, 0.7062, 0.4931], ["O", 0.7626, 0.4047, 0.6724], ["Si", 0.0611, 0.7492, 0.5707], ["O", 0.4853, 0.7663, 0.5296], ["O", 0.5729, 0.0166, 0.5856], ["O", 0.1067, 0.6934, 0.8135], ["O", 0.1825, 0.1746, 0.9846], ["O", 0.3843, 0.5681, 0.8779], ["O", 0.5556, 0.0286, 0.9848], ["O", 0.4456, 0.54, 0.495], ["Si", 0.8392, 0.3074, 0.6564], ["Si", 0.755, 0.9545, 0.9081], ["O", 0.8434, 0.8476, 0.7394], ["Si", 0.1393, 0.6796, 0.931], ["O", 0.37, 0.3273, 0.6185], ["Si", 0.1832, 0.099, 0.6636], ["O", 0.6108, 0.2261, 0.9644], ["O", 0.0305, 0.7629, 0.5249], ["O", 0.7408, 0.8771, 0.9501], ["O", 0.5697, 0.465, 0.8669], ["O", 0.9611, 0.3242, 0.6727], ["O", 0.5598, 0.4275, 0.5462], ["O", 0.1084, 0.6174, 0.8892], ["O", 0.4706, 0.0039, 0.9135], ["Si", 0.2945, 0.3307, 0.7913], ["O", 0.7492, 0.3092, 0.8411], ["O", 0.1378, 0.3041, 0.7116], ["Si", 0.6773, 0.9625, 0.5654], ["O", 0.5067, 0.1654, 0.5287], ["Si", 0.4668, 0.4788, 0.8968], ["Si", 0.8819, 0.2983, 0.8403], ["Si", 0.2552, 0.6244, 0.7073], ["O", 0.5718, 0.3163, 0.6626], ["O", 0.5413, 0.2817, 0.8169], ["O", 0.1886, 0.9813, 0.6434], ["O", 0.9547, 0.5138, 0.5047], ["O", 0.4083, 0.364, 0.8998], ["O", 0.3968, 0.7764, 0.8561], ["O", 0.2818, 0.3241, 0.8383], ["O", 0.0307, 0.7033, 0.9571], ["Si", 0.2704, 0.2513, 0.9591], ["O", 0.7581, 0.9397, 0.8013], ["O", 0.1889, 0.7977, 0.9163], ["O", 0.5233, 0.6342, 0.8235], ["O", 0.6185, 0.6298, 0.5636], ["O", 0.6718, 0.8341, 0.5576], ["O", 0.8946, 0.1872, 0.8113], ["O", 0.2627, 0.9999, 0.9014], ["Si", 0.1594, 0.9279, 0.915], ["O", 0.9061, 0.1332, 0.5661], ["O", 0.4191, 0.2079, 0.7045], ["O", 0.7262, 0.5064, 0.9472], ["Si", 0.9685, 0.8984, 0.8597], ["O", 0.4686, 0.8575, 0.7885], ["O", 0.2845, 0.8103, 0.5077], ["O", 0.981, 0.2012, 0.9468], ["Si", 0.6409, 0.2331, 0.8417], ["O", 0.7995, 0.3892, 0.4748], ["O", 0.1914, 0.4021, 0.7774], ["Si", 0.5334, 0.8292, 0.6733], ["O", 0.3956, 0.3393, 0.5087], ["O", 0.3896, 0.9855, 0.8405], ["O", 0.139, 0.6511, 0.5868], ["O", 0.0061, 0.4496, 0.7425], ["O", 0.7733, 0.99, 0.5971], ["O", 0.8234, 0.7384, 0.8037], ["O", 0.51, 0.522, 0.9388], ["O", 0.8276, 0.2932, 0.6101], ["O", 0.9566, 0.9051, 0.8111], ["O", 0.1925, 0.5094, 0.7106], ["Si", 0.3962, 0.863, 0.5242], ["O", 0.2223, 0.1904, 0.6331], ["O", 0.7686, 0.4852, 0.5454], ["O", 0.9063, 0.9234, 0.5463], ["O", 0.1482, 0.6251, 0.4662], ["O", 0.9154, 0.3954, 0.9625], ["Si", 0.8567, 0.4316, 0.5146], ["Si", 0.7428, 0.0983, 0.6982], ["Si", 0.4679, 0.9583, 0.9582], ["Si", 0.6367, 0.1545, 0.5195], ["O", 0.414, 0.5263, 0.6372], ["Si", 0.9075, 0.2982, 0.9298], ["O", 0.5804, 0.3002, 0.7406], ["O", 0.4059, 0.0983, 0.6192], ["O", 0.3858, 0.6025, 0.7098], ["O", 0.5265, 0.8344, 0.9544], ["Si", 0.7884, 0.8516, 0.6952], ["O", 0.6542, 0.8856, 0.888], ["O", 0.0519, 0.8248, 0.6576], ["O", 0.7791, 0.2743, 0.9253], ["O", 0.2912, 0.37, 0.9772], ["O", 0.3846, 0.9246, 0.5678], ["O", 0.5792, 0.52, 0.6849], ["O", 0.4052, 0.3923, 0.7765], ["O", 0.8361, 0.5433, 0.773], ["Si", 0.8963, 0.0094, 0.5813], ["O", 0.3815, 0.1664, 0.8727], ["Si", 0.2204, 0.7169, 0.791], ["O", 0.4872, 0.907, 0.6393], ["Si", 0.0879, 0.9155, 0.6252], ["Si", 0.332, 0.204, 0.6076], ["O", 0.469, 0.8664, 0.7126], ["O", 0.1228, 0.9699, 0.9575], ["O", 0.1247, 0.8594, 0.5845], ["O", 0.7282, 0.0719, 0.9257], ["O", 0.6073, 0.2065, 0.8859], ["Si", 0.6523, 0.5034, 0.5663], ["O", 0.2085, 0.482, 0.6235], ["O", 0.3116, 0.6331, 0.808], ["O", 0.6661, 0.119, 0.8188], ["Si", 0.9651, 0.7303, 0.6452], ["Si", 0.4383, 0.4498, 0.5293], ["O", 0.6519, 0.1848, 0.4739], ["Si", 0.9011, 0.4305, 0.7696], ["O", 0.8086, 0.1921, 0.6775], ["O", 0.9834, 0.9919, 0.6161], ["Si", 0.6931, 0.0392, 0.784], ["Si", 0.872, 0.2062, 0.7649], ["O", 0.2203, 0.6023, 0.9557], ["O", 0.3128, 0.1547, 0.4876], ["O", 0.2267, 0.6663, 0.6629], ["Si", 0.6084, 0.5359, 0.8294], ["O", 0.4448, 0.9506, 0.4929], ["Si", 0.6236, 0.5836, 0.95], ["Si", 0.6339, 0.8103, 0.9272], ["O", 0.3982, 0.0368, 0.7531], ["O", 0.7731, 0.1134, 0.7501], ["Si", 0.3761, 0.8674, 0.8223]]}, "definitions": "The barrier for holes is the channel's valence edge less the insulator's, and that for electrons is the insulator's conduction edge less the channel's. By our own rule, the glass's valence edge passes over one filled level for every 20 anions, which in oxides usually puts it 0.2 to 0.7 eV under the highest, and with nitrogen can put it further. Its conduction edge passes over up to as many empty levels that are spread over fewer than ten atoms.", "run_times": ["r²SCAN and HSE06 on the channel's crystal in our DFT code (8 atoms): 64 s on 16 vCPUs (AMD EPYC).", "melt, quench and vibrations of the glass with PET-MAD, 6 runs (117 atoms): 2,438 to 2,602 s each on 4 vCPUs (AMD EPYC).", "r²SCAN relaxation of the glass in our DFT code, 6 runs (117 atoms): 114 to 294 s each on 16 vCPUs (AMD EPYC, Intel Xeon).", "levels of the glass in our DFT code, once with HSE06 and twice with dielectric-dependent PBE0, 6 runs (117 atoms): 205 to 374 s each on 16 vCPUs (AMD EPYC, Intel Xeon).", "melt and quench of the insulator on the channel with PET-MAD, 10 runs (274 atoms): 615 to 1,414 s each on 16 vCPUs (AMD EPYC, Intel Xeon).", "r²SCAN relaxation of the stack in our DFT code, 10 runs (274 atoms): 260 to 654 s each on 16 vCPUs (AMD EPYC, Intel Xeon)."]}